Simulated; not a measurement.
{"formula": "K4Na2Si6O15", "space_group": "C2/c", "property": "surface energy and band edges", "of": {"face": "(2 0 -1)", "termination": "half a plane of O, with KSi (out of KSiO) at 0.67 Å, O (out of KSiO) at 1.47 Å, NaO at 1.67 Å, half a plane of O at 1.99 Å and KO2 at 2.61 Å beneath it as cut"}, "method": {"name": "r²SCAN on a slab", "program": "dft"}, "notes": ["The cut isn't flat, but goes round some atoms.", "The cut breaks 11.5 K–O (2.90 to 3.28 Å), 4.6 Si–O (1.64 to 1.65 Å) and 2.3 Na–O (2.28 Å) bonds per nm², for the two new faces together.", "The slab is bare and stoichiometric. A learned potential (PET-OMat) chose its cut and starting positions, from which r²SCAN relaxed it, with its middle held.", "The remaining notes are on the crystal's structure and ground state.", "The gap in r²SCAN is typically 20 to 30% too narrow, by our tests."], "caution": "Some of these results are doubtful; see the notes after them.", "values": {"surface_energy_J_per_m2": null, "ionisation_energy_eV": null, "electron_affinity_eV": null}, "structure": {"cell": {"a": 19.759, "b": 7.329, "c": 12.685, "beta": 117.91}, "sites": [["K", "8f", 0.0634, 0.1257, 0.1686], ["K", "8f", 0.2479, 0.3167, 0.1634], ["Na", "8f", 0.0813, 0.4121, 0.5904], ["Si", "8f", 0.0665, 0.2463, 0.887], ["Si", "8f", 0.1507, 0.1076, 0.5007], ["Si", "8f", 0.1746, 0.4531, 0.3856], ["O", "4e", 0, 0.7249, 0.25], ["O", "8f", 0.0422, 0.3157, 0.9815], ["O", "8f", 0.0867, 0.0254, 0.8961], ["O", "8f", 0.1321, 0.3089, 0.435], ["O", "8f", 0.1441, 0.1144, 0.6194], ["O", "8f", 0.1457, 0.3434, 0.9021], ["O", "8f", 0.1596, 0.4164, 0.2545], ["O", "8f", 0.234, 0.04, 0.5144]], "relaxed_in": "r²SCAN", "starting_structure": "a measured one from the Crystallography Open Database", "slab": {"atoms": 108, "thickness_A": 18.6, "surface_cell": {"a": 7.33, "b": 12.44, "gamma": 72.9}}}, "ground_state": {"method": "r²SCAN", "program": "dft", "energy_above_hull_meV_per_atom": 4, "magnetic_order": "none"}, "notes_on_the_results": {"notes": ["More than 3.5 Å below the face, neighbouring atoms move 1.3 Å against each other as the slab relaxes, so it may no longer be a piece of this crystal. So its figures are unreliable, and none is given as a value."], "on_the_method": {"known_error": "None applies, since it gives no value."}}, "run_times": {"this_property": ["The learned potential PET-OMat, first guess at the structure, which DFT may not use (54 atoms): 23 s on 4 vCPUs (AMD EPYC).", "The learned potential PET-OMat, screening and relaxations of candidate slabs, 4 runs: from 4.5 min (at most 128 atoms, 1 face) to 25 min (at most 128 atoms, 8 faces) on 16 vCPUs (AMD EPYC), summing to 55 min.", "r²SCAN relaxation in a fixed cell, 5 runs (cell with vacuum): from 95 s (108 atoms, 3 k-points, 10 steps) to 5.4 min (162 atoms, 3 k-points, 12 steps) on 16 vCPUs (Intel Xeon), summing to 17 min.", "r²SCAN relaxation in a fixed cell, 2 runs (108 atoms, cell with vacuum): 5 s (3 k-points, 6 steps) and 6 s (6 k-points, 7 steps) on one H100 GPU.", "r²SCAN single point, 2 runs: 56 s (54 atoms, 18 k-points) and 4.1 min (108 atoms, 6 k-points, cell with vacuum) on 4 vCPUs (Intel Xeon).", "r²SCAN single point, 11 runs: from 14 s (54 atoms, 18 k-points) to 1.8 min (162 atoms, 6 k-points, cell with vacuum) on 16 vCPUs (Intel Xeon), summing to 10 min.", "r²SCAN single point with band energies, 4 runs: from 12 s (54 atoms, 12 k-points, bands at 1 k-point) to 4.1 min (162 atoms, 6 k-points, bands at 14 k-points, cell with vacuum) on 16 vCPUs (Intel Xeon), summing to 9.8 min.", "HSE06 single point with band energies (54 atoms, 12 k-points, bands at 2 k-points): 40 s on 32 vCPUs (Intel Xeon).", "HSE06 single point, 3 runs (108 atoms, 2 k-points, cell with vacuum): 98 s to 3.2 min each on 16 vCPUs (Intel Xeon), summing to 7.0 min.", "Together these used 27 vCPU-hours and 11 s of an H100.", "These runs were for 4 cuts of its faces together."]}}